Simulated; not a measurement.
{"material": "amorphous SiO₂/largely crystalline HfO₂ with an oxide layer of 75% Gd and 25% Dy", "family": "dipole layers between amorphous silica and largely crystalline hafnia", "design": {"dopant": "Dy", "codopant": "Gd", "share": 75}, "added_cations_1e14_per_cm2": {"Dy": 1.81, "Gd": 5.44}, "method": "Learned potentials made this structure. NEP89 quenched the two films, and PET-MAD relaxed them, and then, with every mass set to 25 u, melted the middle of the stack at 5000 K, held it at 3200 K for 4.5 ps, cooled it to 1400 K in 9 ps and then to 100 K, and relaxed it. r²SCAN in VASP at 420 eV (PAW, Γ point, dipole correction) then relaxed it for up to 12 steps, towards 0.12 eV/Å. Atoms tagged 0 stayed where the potentials put them, and those tagged 2 moved as one body. A threshold shift is the vacuum step of a blank, which is the same stack with a layer of HfO₂, less this stack's. The learned potential is poor for open 4f shells, so it melted Y in place of Dy, and only the DFT relaxation tells the two apart. There Dy is trivalent, with its 4f electrons held in the core, so their levels are left out of the gap. The learned potential is poor for open 4f shells, so it melted Y in place of Gd, and only the DFT relaxation tells the two apart. There Gd is trivalent, with its 4f electrons held in the core, so their levels are left out of the gap. Our DFT code has no PAW file of Eu, Gd or Yb with 4f in the core, so VASP calculated these cells. The undoped ones are our DFT code's.", "check_against_measurements": "This method missed its check: for six elements, differences between mean shifts were 0.32 V off, where 0.25 was allowed and predicting no change gives 0.44. That supports a large change's direction, and not its size. The other quantities are unchecked. Measured with Dy alone, in other stacks: about −0.25 V from a 1 nm cap, of which an unknown share reached the interface (Van Elshocht et al., Journal of Vacuum Science and Technology B 27, 209, 2009). Measured with Gd alone, in other stacks: about −0.35 V from a cap of unknown dose, though +0.11 V without the gate's silicon overlayer (Caraveo-Frescas et al., Applied Physics Letters, 2012).", "limits": "There is no silicon channel, gate metal or fixed charge, and the layer was put at the interface by hand. The potentials have no explicit long-range electrostatics. PET-MAD's energies favour large dipoles more than r²SCAN's do, so it probably exaggerates differences between layers. The slab's free faces can set its gap. The melt's height is fixed by an assumed volume for each oxide, which the added thickness mostly repeats.", "note": "This is one small glass. Its step scatters from glass to glass by 0.6 to 1.2 V, depending on the layer, so only the mean of many is a prediction. A state's shares are of its weight inside VASP's PAW spheres, and another division would give other shares.", "caution": "Some of these results are doubtful; see the notes after them.", "zero_of_the_shifts": "The blank only adds HfO₂ to HfO₂, which should shift nothing, yet its vacuum step lies 0.26 ± 0.05 V from that of the stack with no layer, for an unknown cause. So the zero of these shifts is unsure by about that much, and those from the blank were mostly more negative than the measured ones.", "threshold_shift_of_all_cells_V": {"mean": -0.475, "standard_error": 0.069, "cells": 128, "mean_from_the_stack_with_no_layer": -0.21}, "r2SCAN": {"vacuum_step_hafnia_less_silica_eV": -1.232, "slab_gap_eV": 4.221, "highest_filled_state_shares": {"O": 0.92, "Si": 0.0, "Hf": 0.04, "Gd": 0.03, "Dy": 0.0}, "lowest_empty_state_shares": {"O": 0.13, "Si": 0.0, "Hf": 0.86, "Gd": 0.0, "Dy": 0.0}, "threshold_shift_V": -0.629, "largest_force_left_eV_per_angstrom": 0.085, "dopants": {"Dy": {"effective_coordination_number": 5.28, "oxygen_bond_angstrom": 2.272, "share_of_its_oxygens_on_Si": 0.36, "share_of_its_oxygens_on_Hf": 0.55}, "Gd": {"effective_coordination_number": 5.27, "oxygen_bond_angstrom": 2.276, "share_of_its_oxygens_on_Si": 0.58, "share_of_its_oxygens_on_Hf": 0.38}}, "Si_O_Si_bridges": 41, "oxygens_on_one_Si": 14, "O_O_bonds": 0}, "structure_from_the_learned_potentials": {"cell_angstrom": [10.5, 10.5, 29.0], "elements": "O O O O Si O Si O O O O O Si O O Si Si Si O Si Si O O O Si O Si O O Si O O O Si O O O O O Si Si O O Si O O O O O Si Si O O O O O O Si Si O Si O O O Si Si O O Si O O Si O Hf Hf O O O O O O O O O O O O Hf O O Hf Hf O O O Hf Hf O O Hf O Hf Hf O Hf Hf Hf Hf O O Hf O Hf O O O O O O O O O O Hf O O O O Hf Hf Hf Hf O O O O Hf O Hf O O Hf O O O O O Gd O Gd O Gd O Gd Dy Gd O O O O O Dy O Gd", "tags": "01001111001000010100011011110001001000001110110010001011111100011010110121211222221112211222122211121112112111222212111121112122211212222221211111111111111111111111", "positions_angstrom": [[7.958, 3.794, 7.494], [6.201, 8.561, 9.894], [5.118, 6.359, 5.193], [9.864, 5.05, 5.943], [3.116, 9.117, 9.505], [0.487, 2.953, 9.371], [2.548, 3.629, 11.202], [2.428, 2.221, 13.816], [9.252, 0.925, 7.645], [0.346, 1.408, 5.512], [4.799, 1.568, 13.37], [6.62, 9.999, 7.507], [1.799, 3.466, 8.456], [5.679, 4.941, 7.282], [5.818, 0.955, 5.334], [7.506, 8.28, 15.266], [1.825, 1.175, 6.189], [5.185, 7.61, 10.764], [1.164, 7.209, 6.4], [4.845, 2.131, 5.885], [5.746, 4.946, 5.65], [6.394, 3.971, 9.542], [3.878, 3.648, 12.118], [1.703, 10.051, 6.195], [0.568, 1.731, 10.404], [3.783, 7.681, 9.949], [6.973, 5.304, 10.294], [7.967, 4.711, 11.402], [5.318, 7.782, 7.523], [0.31, 5.913, 6.974], [3.46, 8.271, 5.848], [2.041, 1.961, 11.122], [8.858, 8.914, 8.674], [5.643, 9.071, 8.456], [2.41, 9.675, 10.857], [2.117, 8.838, 8.274], [7.311, 4.863, 5.185], [4.976, 3.59, 5.133], [1.847, 2.175, 7.477], [2.095, 8.552, 6.675], [9.096, 7.34, 9.227], [4.896, 8.305, 12.19], [7.635, 2.11, 12.313], [9.296, 1.217, 6.015], [5.72, 6.111, 10.957], [9.484, 3.892, 13.278], [4.357, 10.012, 8.774], [9.771, 6.56, 8.0], [7.758, 6.419, 9.428], [6.4, 3.652, 7.966], [5.002, 7.804, 5.923], [8.697, 2.614, 5.439], [9.972, 7.426, 10.556], [8.28, 0.032, 5.466], [4.529, 3.746, 14.827], [6.893, 4.076, 13.746], [2.906, 3.84, 9.584], [9.146, 0.001, 8.953], [3.889, 2.934, 13.614], [6.468, 8.227, 16.552], [6.719, 10.214, 5.87], [3.318, 1.574, 5.612], [5.481, 2.404, 7.395], [8.141, 0.738, 10.021], [8.566, 0.974, 11.594], [8.514, 4.124, 5.997], [0.143, 0.246, 9.748], [6.064, 8.851, 5.245], [8.006, 3.718, 12.672], [1.47, 4.577, 11.903], [1.253, 4.799, 7.707], [5.076, 8.375, 13.795], [6.299, 2.31, 22.043], [9.007, 9.14, 19.7], [7.764, 2.307, 23.436], [1.657, 9.15, 16.491], [10.421, 3.971, 20.222], [1.046, 5.81, 22.046], [1.047, 9.314, 22.043], [1.049, 2.313, 22.053], [9.022, 9.323, 21.845], [3.81, 7.564, 23.802], [9.628, 9.883, 17.935], [10.031, 2.132, 17.874], [2.61, 4.312, 19.058], [6.616, 4.055, 23.865], [3.774, 9.324, 21.847], [0.972, 0.349, 17.864], [4.934, 2.325, 18.186], [3.809, 4.062, 23.813], [5.186, 7.558, 22.336], [7.769, 5.807, 23.435], [10.38, 5.551, 17.95], [1.372, 7.563, 23.855], [9.025, 2.311, 21.854], [5.18, 0.56, 22.335], [6.436, 3.783, 18.373], [6.64, 0.575, 16.508], [8.043, 7.242, 19.084], [10.43, 0.563, 22.338], [4.629, 0.599, 20.14], [6.195, 7.6, 18.434], [3.456, 9.056, 19.839], [6.622, 7.558, 23.861], [3.613, 5.935, 19.651], [5.88, 0.475, 18.403], [7.769, 9.312, 23.432], [3.576, 2.54, 19.624], [9.951, 0.563, 20.214], [1.849, 9.921, 19.304], [2.519, 5.81, 23.432], [6.296, 9.309, 22.046], [2.517, 2.311, 23.44], [9.056, 4.062, 23.809], [2.183, 1.907, 18.258], [1.365, 0.56, 23.864], [3.92, 9.414, 14.306], [6.186, 5.662, 17.798], [0.436, 7.721, 13.702], [7.545, 1.737, 18.686], [9.056, 0.559, 23.81], [10.217, 7.612, 20.245], [4.977, 4.098, 20.108], [9.433, 5.797, 19.583], [6.613, 0.56, 23.861], [0.855, 4.091, 15.263], [3.807, 0.563, 23.809], [1.368, 4.064, 23.867], [10.434, 7.563, 22.333], [9.178, 2.426, 19.742], [0.308, 9.28, 15.017], [10.433, 4.06, 22.341], [8.025, 4.201, 19.492], [9.023, 5.813, 21.849], [9.061, 7.564, 23.802], [3.776, 5.808, 21.849], [2.518, 9.315, 23.43], [3.774, 2.315, 21.854], [5.181, 4.056, 22.34], [3.973, 6.873, 17.894], [6.298, 5.806, 22.05], [8.659, 0.856, 16.703], [5.102, 7.526, 20.194], [8.609, 1.776, 14.989], [4.563, 9.41, 18.077], [7.895, 6.763, 14.934], [1.0, 10.367, 13.467], [6.424, 2.103, 14.804], [6.84, 3.514, 16.476], [0.234, 8.98, 11.75], [6.569, 8.941, 14.079], [0.207, 2.188, 14.177], [0.239, 0.705, 15.896], [0.418, 5.439, 13.606], [6.187, 5.379, 15.383], [3.701, 8.325, 16.342], [7.06, 9.54, 19.2], [4.739, 7.046, 14.672], [2.446, 7.388, 20.129], [8.903, 10.068, 12.248], [8.783, 9.318, 15.492], [1.032, 3.876, 17.462], [10.027, 1.817, 11.647], [3.073, 0.3, 12.777]]}, "structure_after_r2SCAN": {"cell_angstrom": [10.5, 10.5, 29.0], "elements": "O O O O Si O Si O O O O O Si O O Si Si Si O Si Si O O O Si O Si O O Si O O O Si O O O O O Si Si O O Si O O O O O Si Si O O O O O O Si Si O Si O O O Si Si O O Si O O Si O Hf Hf O O O O O O O O O O O O Hf O O Hf Hf O O O Hf Hf O O Hf O Hf Hf O Hf Hf Hf Hf O O Hf O Hf O O O O O O O O O O Hf O O O O Hf Hf Hf Hf O O O O Hf O Hf O O Hf O O O O O Gd O Gd O Gd O Gd Dy Gd O O O O O Dy O Gd", "tags": "01001111001000010100011011110001001000001110110010001011111100011010110121211222221112211222122211121112112111222212111121112122211212222221211111111111111111111111", "positions_angstrom": [[7.958, 3.794, 7.494], [6.222, 8.567, 9.888], [5.118, 6.359, 5.193], [9.864, 5.05, 5.943], [3.136, 9.088, 9.49], [0.52, 2.929, 9.4], [2.657, 3.556, 11.182], [2.669, 2.064, 13.768], [9.252, 0.925, 7.645], [0.346, 1.408, 5.512], [5.028, 1.487, 13.227], [6.62, 9.999, 7.507], [1.799, 3.466, 8.456], [5.679, 4.941, 7.282], [5.818, 0.955, 5.334], [7.813, 8.005, 15.132], [1.825, 1.175, 6.189], [5.224, 7.595, 10.753], [1.164, 7.209, 6.4], [4.845, 2.131, 5.885], [5.746, 4.946, 5.65], [6.394, 3.967, 9.542], [4.016, 3.575, 12.061], [1.703, 10.051, 6.195], [0.683, 1.662, 10.376], [3.826, 7.652, 9.924], [7.006, 5.276, 10.309], [8.01, 4.645, 11.392], [5.318, 7.782, 7.523], [0.31, 5.913, 6.974], [3.46, 8.271, 5.848], [2.166, 1.896, 11.058], [8.858, 8.914, 8.674], [5.643, 9.071, 8.456], [2.452, 9.616, 10.851], [2.117, 8.838, 8.274], [7.311, 4.863, 5.185], [4.976, 3.59, 5.133], [1.847, 2.175, 7.477], [2.095, 8.552, 6.675], [9.096, 7.335, 9.226], [4.928, 8.322, 12.177], [7.776, 2.025, 12.307], [9.296, 1.217, 6.015], [5.775, 6.11, 10.993], [9.641, 3.738, 13.198], [4.357, 10.012, 8.774], [9.771, 6.56, 8.0], [7.766, 6.401, 9.433], [6.4, 3.652, 7.966], [5.002, 7.804, 5.923], [8.697, 2.614, 5.439], [9.986, 7.393, 10.541], [8.28, 0.032, 5.466], [4.727, 3.61, 14.785], [7.081, 3.953, 13.768], [2.937, 3.835, 9.556], [9.213, -0.018, 8.944], [4.098, 2.829, 13.539], [6.776, 7.876, 16.414], [6.719, 10.214, 5.87], [3.318, 1.574, 5.612], [5.481, 2.404, 7.395], [8.234, 0.692, 10.043], [8.689, 0.873, 11.608], [8.514, 4.124, 5.997], [0.234, 0.212, 9.665], [6.064, 8.851, 5.245], [8.144, 3.632, 12.64], [1.588, 4.472, 11.94], [1.253, 4.799, 7.707], [5.311, 8.235, 13.763], [6.612, 2.049, 21.923], [9.272, 8.858, 19.604], [8.077, 2.046, 23.316], [1.878, 8.955, 16.518], [10.713, 3.718, 20.11], [1.359, 5.549, 21.926], [1.36, 9.053, 21.923], [1.362, 2.052, 21.933], [9.335, 9.062, 21.725], [4.123, 7.303, 23.682], [9.851, 9.63, 17.853], [10.267, 1.921, 17.814], [2.932, 4.058, 18.957], [6.929, 3.794, 23.745], [4.086, 9.063, 21.726], [1.172, 0.131, 17.905], [5.196, 2.055, 18.093], [4.122, 3.801, 23.692], [5.499, 7.297, 22.216], [8.082, 5.546, 23.314], [10.682, 5.353, 17.87], [1.684, 7.302, 23.735], [9.338, 2.05, 21.734], [5.493, 0.299, 22.215], [6.708, 3.524, 18.329], [6.902, 0.309, 16.446], [8.345, 7.014, 19.006], [10.743, 0.302, 22.218], [4.942, 0.337, 20.047], [6.497, 7.362, 18.329], [3.769, 8.806, 19.75], [6.935, 7.297, 23.741], [3.946, 5.668, 19.538], [6.162, 0.221, 18.324], [8.082, 9.051, 23.312], [3.851, 2.282, 19.518], [10.309, 0.317, 20.063], [2.195, 9.71, 19.243], [2.832, 5.549, 23.312], [6.609, 9.048, 21.926], [2.83, 2.05, 23.32], [9.369, 3.801, 23.689], [2.418, 1.674, 18.225], [1.678, 0.299, 23.744], [4.274, 9.335, 14.397], [6.538, 5.411, 17.802], [0.687, 7.617, 13.707], [7.797, 1.496, 18.631], [9.369, 0.298, 23.69], [10.517, 7.356, 20.14], [5.277, 3.83, 20.015], [9.714, 5.556, 19.489], [6.926, 0.299, 23.741], [1.038, 3.888, 15.245], [4.12, 0.302, 23.688], [1.681, 3.803, 23.747], [10.747, 7.302, 22.213], [9.444, 2.194, 19.658], [0.557, 9.129, 15.041], [10.746, 3.798, 22.221], [8.327, 3.949, 19.401], [9.336, 5.552, 21.729], [9.374, 7.303, 23.682], [4.089, 5.547, 21.729], [2.83, 9.054, 23.31], [4.086, 2.054, 21.734], [5.494, 3.795, 22.22], [4.328, 6.53, 17.763], [6.61, 5.545, 21.93], [8.905, 0.637, 16.645], [5.412, 7.265, 20.084], [8.833, 1.559, 14.949], [4.889, 9.111, 17.994], [8.247, 6.497, 14.786], [1.226, 10.23, 13.504], [6.632, 1.897, 14.749], [7.06, 3.296, 16.429], [0.355, 8.882, 11.778], [6.863, 8.654, 13.942], [0.424, 2.014, 14.108], [0.469, 0.516, 15.906], [0.503, 5.331, 13.672], [6.414, 5.213, 15.396], [3.885, 8.056, 16.293], [7.343, 9.286, 19.101], [4.951, 6.866, 14.557], [2.779, 7.132, 19.965], [8.998, 9.965, 12.268], [9.037, 9.084, 15.41], [1.289, 3.635, 17.415], [10.182, 1.656, 11.655], [3.326, 0.119, 12.772]]}, "notes_on_the_results": {"known_limit": "Where our DFT code holds a lanthanide's 4f shell in the core, it uses pslibrary's PAW files with an added f projector. That projector was set by agreement with VASP, so a repeat in VASP isn't wholly independent. "}, "run_times": ["melt and quench of 2 cells with the learned potential PET-MAD, 64 runs (164 atoms): 1,963 to 4,196 s each on 4 vCPUs (AMD EPYC, Intel Xeon).", "r²SCAN relaxation in VASP, 128 runs (164 atoms): 984 to 3,728 s each on 16 vCPUs (AMD EPYC, Intel Xeon).", "HSE06 single point in VASP, 4 runs (164 atoms): 1,331 to 1,927 s each on 16 vCPUs (AMD EPYC, Intel Xeon)."]}